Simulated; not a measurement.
{"formula": "BAs", "crystal": "BAs", "space_group": "F-43m", "property": "how much a point defect lowers the lattice thermal conductivity", "of": {"defect": "Sb on B's site", "site": "4a (0, 0, 0)", "charge": 0, "unpaired_electrons": 0, "guest's_distance_from_that_site_in_r²SCAN_Å": 0.0, "masses_amu": {"Sb": 121.8, "B": 10.8}, "1e20_per_cm3_as_percent_of_the_atoms": 0.14}, "series": ["Defects on B's site in BAs, at a charge of 0, as scatterers of heat", "Sb on B's site in BAs, at each charge, as a scatterer of heat", "Sb on B's site in different crystals, at a charge of 0, as a scatterer of heat"], "method": {"programs": "VASP 6.6.1 for the forces, phono3py 4.13 for three-phonon scattering and the Boltzmann equation, FourPhonon 1.3 for four-phonon scattering, and our own scripts for the sum over the three lowest branches, isotope scattering (by Tamura's formula), relaxations, force constants and T-matrix", "steps": ["The defect's spin and starting structure were taken from a separate search of ours in VASP, among several structures. By that search's energies in r²SCAN, set against HSE06's band edges, this is its stable charge for Fermi levels from 1.41 to 1.83 eV above the valence-band top, in a gap of 1.83 eV.", "It was relaxed in r²SCAN in supercells of 64 and 216 sites, and from r²SCAN's structure in HSE06 and in PBEsol in 64, each at that method's own lattice constants. Since one k-point can distort a defect in the small supercell, r²SCAN relaxed it there with 4 symmetric ones, and the force that one alone then leaves was taken out of the other two methods' first relaxations. Its distances and stretching constants are given for the large supercell in r²SCAN, and for the small one in the other two.", "In each of those, force constants were calculated for the guest and its first neighbours, and for any far-moved or spin-bearing atoms and their neighbours, by moves of ±0.02 Å, with symmetry used for equivalent atoms. HSE06 and PBEsol take the change from the small supercell to the large one from r²SCAN. Further out, to about 9 Å, the change in the force constants comes from the defect's strain and the pure crystal's third-order constants.", "Each phonon's rate of scattering is the T-matrix's, which holds to all orders for one defect in an endless crystal (after Mingo and others, 2010). It's averaged over the defect's orientations, multiplied by the concentration, and added to the phonon's other rates. A rate that is given for a frequency is a weighted mean over the phonons within about 12% of it, each scaled to it as the fourth power (or within about 20% and as the square, for the pure crystal's). So near a sharp resonance it can be far from the rate at that very frequency. Mass and bonds interfere, so their separate parts don't add up to the whole. A resonance here is a frequency at which one scattering channel's phase shift rises through an odd multiple of π/2, where that channel scatters as strongly as it can. It may be sharp or very broad, and is counted only if the shift goes on by at least 0.1π before it falls back. The shifts are found with the crystal's spectrum smoothed over about 0.2% of its highest frequency, so a resonance that needs a sharper feature of that spectrum, such as a flat band's edge, isn't counted. In 200 tests on coarser grids of frequencies and wavevectors, 96% gave the same result within 3%. In the others the lowest resonance moved by up to 60%, or was found on only one grid.", "The pure crystal was relaxed in each method, at 0 K and with no thermal expansion. HSE06's was relaxed in r²SCAN with the hybrid's change in the forces and stress added, as found in a supercell of 64 atoms.", "Its harmonic force constants come from moving each atom by ±0.02 Å, in r²SCAN in a supercell of 216 atoms. HSE06's and PBEsol's are those, plus the method's own difference from r²SCAN in 64 atoms. Each supercell has one k-point, away from Γ, and a cutoff of 420 eV. The dipoles' long-range part has VASP's Born charges in PBEsol, and the electronic permittivity in r²SCAN from our DFT code.", "Its third- and fourth-order constants were fitted to the forces in small, randomly shaken supercells, in r²SCAN and in PBEsol. HSE06 has no fit of its own. It takes r²SCAN's, with the third order multiplied by 1.04, the ratio of the two methods' cubic forces in one shaken supercell.", "The conductivity is the lattice's alone, with three-phonon, four-phonon and natural isotope scattering, and is a mean over directions unless one is named. Relaxation times were summed over a mesh of 29,791 wavevectors, except in the three lowest branches, which our own script summed over 6,000 distinct ones that crowd towards Γ. There the three- and four-phonon rates are interpolated, with the three-phonon ones near Γ calculated on meshes two and four times as fine. For longer waves than were calculated, both are taken to fall as the square of the frequency. What the full solution of the Boltzmann equation adds to the relaxation times' result was taken from a mesh of 9,261 wavevectors, and the tunnelling between branches was added."], "known_error": "This method missed our pass mark against measurements at 300 K. For 11 impurities that give few free carriers, r²SCAN's added thermal resistivity is typically off by a factor of 1.6, either way, where the mark was 1.5. The worst three are off by 2.5 to 3, and the conductivity itself typically by 22%. Of 21 pairs of their samples that differ clearly, 15 are in the right order. A twelfth impurity gave no result. The change in the force constants is cut off beyond the nearest atoms, in every method alike. Against r²SCAN's own forces for a frozen sound wave, on ten dopants, that put the bonds' part of the scattering off by about 10% in the middle of the acoustic band, and by a typical factor of 1.5 (2.7 at worst) at the lowest frequencies tested, either way. Against published calculations of 12 defects, r²SCAN's added resistivity is within 40% for nine. For three shallow dopants it's about two to four times smaller than theirs, which we haven't explained."}, "results": {"r²SCAN": {"mean_conductivity_at_300_K_W_per_m_K": {"pure": 1450, "1e17 per cm³": 1400, "1e18 per cm³": 1140, "1e19 per cm³": 452, "1e20 per cm³": 84.3, "1e21 per cm³": 12.4}, "defects_per_cm3_that_lower_it_by": {"a tenth": 4e+17, "half": 4.2e+18}, "with_1e20_defects_per_cm3": {"fall_at_300_K_percent": 94, "added_thermal_resistivity_at_300_K_m_K_per_kW": 11, "conductivity_at_300_K_with_part_of_the_scattering_W_per_m_K": {"the change of mass alone": 135, "the change of the bonds alone": 99.2}, "other_conductivities_W_per_m_K": {"at 200 K": {"pure": 2620, "with_defects": 90.5}, "at 400 K": {"pure": 882, "with_defects": 79.0}, "at 600 K": {"pure": 435, "with_defects": 69.8}, "with boundaries that limit free paths to 20 nm, at 300 K": {"pure": 24.7, "with_defects": 17.2}, "with boundaries that limit free paths to 100 nm, at 300 K": {"pure": 111, "with_defects": 40.8}, "with boundaries that limit free paths to 1000 nm, at 300 K": {"pure": 617, "with_defects": 67.8}}, "below_which_half_of_the_heat_is_carried_by_relaxation_times_at_300_K": {"frequency_THz": {"pure": 5.7}, "free_path_nm": {"pure": 870}}, "mean_scattering_rates_of_phonons_at_300_K_per_ns": {"1.5 THz": {"by_the_defects": 5.5, "by_their_mass_alone": 0.64, "by_their_bonds_alone": 12, "in_the_pure_crystal": 3.8}, "2 THz": {"by_the_defects": 7.7, "by_their_mass_alone": 2.7, "by_their_bonds_alone": 7.8, "in_the_pure_crystal": 7.9}, "3 THz": {"by_the_defects": 27, "by_their_mass_alone": 39, "by_their_bonds_alone": 18, "in_the_pure_crystal": 8.1}, "4 THz": {"by_the_defects": 74, "by_their_mass_alone": 130, "by_their_bonds_alone": 63, "in_the_pure_crystal": 4.7}, "6 THz": {"by_the_defects": 70, "by_their_mass_alone": 36, "by_their_bonds_alone": 67, "in_the_pure_crystal": 3.8}, "8 THz": {"by_the_defects": 85, "by_their_mass_alone": 52, "by_their_bonds_alone": 64, "in_the_pure_crystal": 9.2}}}, "lowest_resonance": {"frequency_THz": 0.79}, "the_guest's_neighbours": [{"to": "4 As", "distance_Å": 2.54, "stretching_constant_eV_per_Å2": 9.9}], "B's_neighbours_in_the_pure_crystal": [{"to": "4 As", "distance_Å": 2.07, "stretching_constant_eV_per_Å2": 8.2}], "principal_stiffnesses_against_moving_that_atom_alone_eV_per_Å2": {"Sb": [16.5, 16.5, 16.5], "B in the pure crystal": [16.8, 16.8, 16.8]}}, "HSE06": {"mean_conductivity_at_300_K_W_per_m_K": {"pure": 1620, "1e17 per cm³": 1570, "1e18 per cm³": 1260, "1e19 per cm³": 482, "1e20 per cm³": 89.3, "1e21 per cm³": 13.6}, "defects_per_cm3_that_lower_it_by": {"a tenth": 3.7e+17, "half": 3.8e+18}, "with_1e20_defects_per_cm3": {"fall_at_300_K_percent": 94, "added_thermal_resistivity_at_300_K_m_K_per_kW": 11, "conductivity_at_300_K_with_part_of_the_scattering_W_per_m_K": {"the change of mass alone": 145, "the change of the bonds alone": 105}, "other_conductivities_W_per_m_K": {"at 200 K": {"pure": 2810, "with_defects": 96.6}, "at 400 K": {"pure": 1010, "with_defects": 83.6}, "at 600 K": {"pure": 505, "with_defects": 74.3}, "with boundaries that limit free paths to 20 nm, at 300 K": {"pure": 25.3, "with_defects": 17.7}, "with boundaries that limit free paths to 100 nm, at 300 K": {"pure": 114, "with_defects": 42.3}, "with boundaries that limit free paths to 1000 nm, at 300 K": {"pure": 657, "with_defects": 71.1}}, "below_which_half_of_the_heat_is_carried_by_relaxation_times_at_300_K": {"frequency_THz": {"pure": 5.8}, "free_path_nm": {"pure": 960}}, "mean_scattering_rates_of_phonons_at_300_K_per_ns": {"1.5 THz": {"by_the_defects": 5.1, "by_their_mass_alone": 0.6, "by_their_bonds_alone": 11, "in_the_pure_crystal": 3.2}, "2 THz": {"by_the_defects": 7.2, "by_their_mass_alone": 2.5, "by_their_bonds_alone": 7.1, "in_the_pure_crystal": 6.8}, "3 THz": {"by_the_defects": 25, "by_their_mass_alone": 35, "by_their_bonds_alone": 18, "in_the_pure_crystal": 7.6}, "4 THz": {"by_the_defects": 71, "by_their_mass_alone": 130, "by_their_bonds_alone": 61, "in_the_pure_crystal": 4.7}, "6 THz": {"by_the_defects": 71, "by_their_mass_alone": 37, "by_their_bonds_alone": 68, "in_the_pure_crystal": 3.5}, "8 THz": {"by_the_defects": 86, "by_their_mass_alone": 47, "by_their_bonds_alone": 65, "in_the_pure_crystal": 8.4}}}, "lowest_resonance": {"frequency_THz": 0.79}, "the_guest's_neighbours": [{"to": "4 As", "distance_Å": 2.5, "stretching_constant_eV_per_Å2": 10.6}], "B's_neighbours_in_the_pure_crystal": [{"to": "4 As", "distance_Å": 2.06, "stretching_constant_eV_per_Å2": 8.9}], "principal_stiffnesses_against_moving_that_atom_alone_eV_per_Å2": {"Sb": [17.1, 17.1, 17.1], "B in the pure crystal": [17.8, 17.8, 17.8]}}, "PBEsol": {"mean_conductivity_at_300_K_W_per_m_K": {"pure": 1250, "1e17 per cm³": 1220, "1e18 per cm³": 1030, "1e19 per cm³": 448, "1e20 per cm³": 88.8, "1e21 per cm³": 14.2}, "defects_per_cm3_that_lower_it_by": {"a tenth": 5.1e+17, "half": 5.2e+18}, "with_1e20_defects_per_cm3": {"fall_at_300_K_percent": 93, "added_thermal_resistivity_at_300_K_m_K_per_kW": 10, "conductivity_at_300_K_with_part_of_the_scattering_W_per_m_K": {"the change of mass alone": 140, "the change of the bonds alone": 105}, "other_conductivities_W_per_m_K": {"at 200 K": {"pure": 2250, "with_defects": 97.5}, "at 400 K": {"pure": 770, "with_defects": 82.3}, "at 600 K": {"pure": 382, "with_defects": 71.7}, "with boundaries that limit free paths to 20 nm, at 300 K": {"pure": 24.3, "with_defects": 17.1}, "with boundaries that limit free paths to 100 nm, at 300 K": {"pure": 108, "with_defects": 41.1}, "with boundaries that limit free paths to 1000 nm, at 300 K": {"pure": 569, "with_defects": 69.3}}, "below_which_half_of_the_heat_is_carried_by_relaxation_times_at_300_K": {"frequency_THz": {"pure": 5.4}, "free_path_nm": {"pure": 840}}, "mean_scattering_rates_of_phonons_at_300_K_per_ns": {"1.5 THz": {"by_the_defects": 6.2, "by_their_mass_alone": 0.72, "by_their_bonds_alone": 19, "in_the_pure_crystal": 3.5}, "2 THz": {"by_the_defects": 8.1, "by_their_mass_alone": 3.1, "by_their_bonds_alone": 8.6, "in_the_pure_crystal": 7.3}, "3 THz": {"by_the_defects": 29, "by_their_mass_alone": 53, "by_their_bonds_alone": 21, "in_the_pure_crystal": 6.9}, "4 THz": {"by_the_defects": 79, "by_their_mass_alone": 96, "by_their_bonds_alone": 72, "in_the_pure_crystal": 4.9}, "6 THz": {"by_the_defects": 66, "by_their_mass_alone": 32, "by_their_bonds_alone": 63, "in_the_pure_crystal": 4.0}, "8 THz": {"by_the_defects": 71, "by_their_mass_alone": 43, "by_their_bonds_alone": 52, "in_the_pure_crystal": 11}}}, "lowest_resonance": {"frequency_THz": 0.88}, "the_guest's_neighbours": [{"to": "4 As", "distance_Å": 2.52, "stretching_constant_eV_per_Å2": 10.1}], "B's_neighbours_in_the_pure_crystal": [{"to": "4 As", "distance_Å": 2.07, "stretching_constant_eV_per_Å2": 8.4}], "principal_stiffnesses_against_moving_that_atom_alone_eV_per_Å2": {"Sb": [15.7, 15.7, 15.7], "B in the pure crystal": [16.6, 16.6, 16.6]}}}, "agreement": "At 300 K, 1e20 of these defects per cm³ lower the mean conductivity by 94% in r²SCAN, 94% in HSE06 and 93% in PBEsol. So the methods agree closely on the added resistivity, whose largest value is 1.07 times the smallest. Beside that of the B that it replaces, the guest's mean stiffness is 2% lower in r²SCAN, 4% lower in HSE06 and 5% lower in PBEsol. In every method the changes of mass and of the bonds scatter about equally. The lowest resonance is at 0.79 THz in r²SCAN, 0.79 THz in HSE06 and 0.88 THz in PBEsol.", "structure": {"host": {"cell_in_Å": {"r²SCAN": {"a": 4.787}, "HSE06": {"a": 4.768}, "PBEsol": {"a": 4.778}}, "sites_in_r²SCAN": [["B", "4a", 0.0, 0.0, 0.0], ["As", "4c", 0.25, 0.25, 0.25]], "starting_structure": "a measured one from the Crystallography Open Database"}, "the_guest's_place_in_r²SCAN_as_fractions_of_the_cell": [0.0, 0.0, 0.0], "nearby_atoms_in_r²SCAN_in_Å_from_the_guest_with_x_along_a_and_y_in_the_plane_of_a_and_b": [["Sb", 0.0, 0.0, 0.0], ["As", 1.46, 1.46, 1.47], ["As", -1.47, -1.47, 1.47], ["As", -1.47, 1.46, -1.46], ["As", 1.46, -1.47, -1.46], ["B", 2.46, 2.46, -0.01], ["B", -2.46, -2.46, -0.01], ["B", -2.46, -0.01, -2.46], ["B", 0.01, 2.46, -2.46], ["B", 2.46, -0.01, 2.46], ["B", 0.01, -2.46, 2.46], ["B", 2.46, -2.46, 0.01], ["B", -0.01, -2.46, -2.46], ["B", 2.46, 0.01, -2.46], ["B", -2.46, 2.46, 0.01], ["B", -2.46, 0.01, 2.46], ["B", -0.01, 2.46, 2.46]]}, "notes": {"on all the methods": ["These values are for this defect alone, spread at random, with no clusters or precipitates. The higher concentrations may be far more than the crystal can dissolve.", "Spin–orbit coupling is left out.", "In r²SCAN, the added resistivity at 1e20 per cm³ changes by 5.6% without the finest mesh of wavevectors, by relaxation times.", "The pure crystal's own force constants and scattering rates were calculated once beforehand, in 80 core-hours, which the runs below leave out."], "on r²SCAN": ["An atom beside the defect is held so loosely that it would move by 0.23 Å (root mean square) along its softest direction at 300 K, against 0.06 Å in the pure crystal. Harmonic force constants describe that poorly, so these values are rough.", "Left free, it lost some of the symmetry of r²SCAN's structure in the small supercell, but gained only 43 meV by that. The single k-point lacks that symmetry too and is the likely cause, so it was relaxed again with the symmetry held, and that is the structure used."], "on HSE06": ["An atom beside the defect is held so loosely that it would move by 0.23 Å (root mean square) along its softest direction at 300 K, against 0.05 Å in the pure crystal. Harmonic force constants describe that poorly, so these values are rough.", "Force constants that should be equal differ from their mean by up to 0.71 eV/Å², or 3.6% of a host atom's stiffness, so they are rough.", "Left free, it lost some of the symmetry of r²SCAN's structure in the small supercell, but gained only 6 meV by that. The single k-point lacks that symmetry too and is the likely cause, so it was relaxed again with the symmetry held, and that is the structure used."], "on PBEsol": ["An atom beside the defect is held so loosely that it would move by 0.20 Å (root mean square) along its softest direction at 300 K, against 0.06 Å in the pure crystal. Harmonic force constants describe that poorly, so these values are rough.", "Relaxed with one k-point, it left r²SCAN's structure. So it was relaxed again with 4 symmetric ones, from both structures. The lower result is used, or that from r²SCAN's if they lie within 3 meV. That structure lies within 0.01 Å of r²SCAN's."]}, "run_times": ["r²SCAN relaxation in VASP, 4 runs (64 to 216 atoms): 39 to 736 s each on 32 vCPUs (AMD EPYC).", "r²SCAN relaxation in VASP (64 atoms): 48 s on 16 vCPUs (Intel Xeon).", "r²SCAN force constants in VASP, 2 runs (64 atoms): 442 to 1,558 s each on 16 vCPUs (AMD EPYC, Intel Xeon).", "the change in the force constants, and the supercell's stability, 9 runs: 1 to 3 s each on 4 vCPUs (AMD EPYC, Intel Xeon).", "r²SCAN force constants in VASP, 9 runs (216 atoms): 485 to 5,741 s each on 32 vCPUs (AMD EPYC, Intel Xeon).", "the T-matrix, and the Boltzmann equation in phono3py, 3 runs: 361 to 369 s each on 16 vCPUs (AMD EPYC, Intel Xeon).", "the scattering's phase shifts, for any resonances, 3 runs: 65 to 99 s each on 16 vCPUs (AMD EPYC).", "HSE06 relaxation in VASP, 2 runs (64 atoms): 187 to 512 s each on 16 vCPUs (Intel Xeon).", "HSE06 force constants in VASP, 4 runs (64 atoms): 622 to 2,650 s each on 16 vCPUs (AMD EPYC, Intel Xeon).", "PBEsol relaxation in VASP, 3 runs (64 atoms): 12 to 185 s each on 16 vCPUs (AMD EPYC, Intel Xeon).", "PBEsol force constants in VASP, 3 runs (64 atoms): 133 to 541 s each on 16 vCPUs (AMD EPYC, Intel Xeon).", "PBEsol relaxation in VASP, 2 runs (64 atoms): 125 to 209 s each on 32 vCPUs (Intel Xeon)."]}